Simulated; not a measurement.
{"formula": "Nb2P4O15", "space_group": "P-1", "property": "orbital make-up of the electronic states", "method": {"name": "r²SCAN, with Löwdin's projections of the states", "program": "our DFT code", "known_error": "In our tests on 61 crystals, our DFT code and VASP agreed within 0.05 eV on a centre and 1 point on a share nine times in ten, but another choice of orbitals often changes a share by 10 to 60% of itself, and typically moves a centre by 0.1 eV, or by 0.3 for an early metal's d and 0.7 for a metal's p."}, "notes": ["Our DFT code projects the states on free atoms' orbitals, made orthogonal by Löwdin's method, and our own script averages over energy, so counts and shares are approximate.", "A shell's centre is the mean energy of the middle 80% of its filled states, over all its element's atoms, and its marks are the means around their 10% and 90% points. Its count includes its share of the bonds, so a formally empty shell has one too.", "Energies are from the valence-band top, and states are counted down to −12 eV. A shell may have gaps between its marks, so its centre is a mean and needn't be a level. Weight in a distant band can pull a mark far out, and the centre too.", "The shares of the highest filled and the lowest empty state are means over any states that are degenerate with them. Those within 0.3 eV can differ, since a flatter band nearby can outweigh that state.", "The rest of the states lies in shells that aren't named, such as most elements' outer s, or in no orbital, as between the atoms. Most metals' empty p shells aren't projected on, so their neighbours' counts and shares take in part of that weight.", "The remaining notes are on the crystal's structure and ground state.", "In a wide-gap oxide of Ti, V, Nb, Ta, Mo or W, the gap in r²SCAN is typically 0 to 15% below the measured edge of absorption, by our tests."], "caution": "Some of these results are doubtful; see the notes after them.", "values": {"filled_shells": {"Nb 4d": {"electrons_per_atom": 2.6, "centre_eV": -3.12, "lower_mark_eV": -6.7, "upper_mark_eV": -0.8}, "P 3p": {"electrons_per_atom": 1.1, "centre_eV": -5.66, "lower_mark_eV": -10.0, "upper_mark_eV": -2.0}, "O 2p": {"electrons_per_atom": 4.9, "centre_eV": -2.68, "lower_mark_eV": -6.9, "upper_mark_eV": -0.4}}, "shares_within_0.3_eV_of_the_valence_band_top_percent": {"O 2p": 96, "Nb 4d": 2, "the rest": 2}, "shares_within_0.3_eV_of_the_conduction_band_bottom_percent": {"Nb 4d": 76, "O 2p": 15, "P 3p": 4, "the rest": 5}, "shares_of_the_highest_filled_state_percent": {"O 2p": 97, "Nb 4d": 1, "the rest": 1}, "shares_of_the_lowest_empty_state_percent": {"Nb 4d": 75, "O 2p": 12, "P 3p": 7, "the rest": 5}}, "structure": {"cell": {"a": 6.686, "b": 8.428, "c": 11.06, "alpha": 74.47, "beta": 89.27, "gamma": 89.57}, "sites": [["Nb", "2i", 0.2358, 0.2933, 0.154], ["Nb", "2i", 0.2551, 0.2974, 0.6471], ["P", "2i", 0.0609, 0.6825, 0.5955], ["P", "2i", 0.1199, 0.9137, 0.1206], ["P", "2i", 0.3785, 0.9163, 0.6223], ["P", "2i", 0.4418, 0.6803, 0.1032], ["O", "1a", 0, 0, 0], ["O", "1f", 0.5, 0, 0.5], ["O", "2i", 0.0038, 0.2099, 0.791], ["O", "2i", 0.0193, 0.3181, 0.5314], ["O", "2i", 0.0266, 0.3331, 0.0662], ["O", "2i", 0.1, 0.2747, 0.3206], ["O", "2i", 0.1759, 0.5282, 0.6578], ["O", "2i", 0.2104, 0.8333, 0.5618], ["O", "2i", 0.2166, 0.0443, 0.1711], ["O", "2i", 0.2752, 0.049, 0.6695], ["O", "2i", 0.2931, 0.8323, 0.0586], ["O", "2i", 0.3212, 0.5254, 0.1525], ["O", "2i", 0.4335, 0.3371, 0.533], ["O", "2i", 0.4401, 0.3166, 0.0143], ["O", "2i", 0.4303, 0.2816, 0.7961], ["O", "2i", 0.4987, 0.7972, 0.7155]], "relaxed_in": "r²SCAN", "starting_structure": "a calculated one from the Open Quantum Materials Database"}, "ground_state": {"method": "r²SCAN", "program": "our DFT code", "energy_above_hull_meV_per_atom": 16, "magnetic_order": "none"}, "notes_on_the_results": {"notes": ["What a shell has below the lowest energy that is counted, as in the 2s bands of N, O and F, is left out, so its count can be short. That limit may run through a band here, so the marks and centres of P 3p may depend on it."]}, "run_times": {"this_property": ["Our DFT code, r²SCAN single point with density of states (42 atoms, 36 k-points, 378-point k-mesh for the density of states): 5.9 min on 16 vCPUs (AMD EPYC)."]}}